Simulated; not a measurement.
{"formula": "KAgPuCl6", "space_group": "P-31c", "property": "relaxed structure and formation energy", "method": {"name": "r²SCAN+rVV10", "program": "dft", "known_error": "On compounds of Pa to Cm in our tests, with or without rVV10, it missed over 50 measured formation enthalpies by 0.07 to 0.08 eV per atom and 147 volumes by 2.2% on average."}, "notes": ["A learned potential took the relaxation's first steps, and DFT finished it. No distortion of lower symmetry was looked for, except any that an order of spins or orbitals brings, so the crystal may be unstable against one.", "The values with spin–orbit coupling rest on a further run, with no atom moved and the spins started along c. All the others leave it out. With Pa to Cm we haven't tested the coupling's effect on the formation energy against measurement, and it can differ much between functionals and between programs.", "The hull is built from a list of measured and predicted phases of these elements, in the same method. Most of those were relaxed by a learned potential and then loosely by DFT, which in a few left the potential's cell as it was.", "In our tests the cohesive energies of 22 transition metals missed by 0.4 eV per atom on average, and a compound carries its elements' errors in proportion.", "In our tests the cohesive energies of Th to Cm missed by up to 1 eV per atom.", "The density takes Pu's mass number as 244.", "The formation energy is relative to bcc K, fcc Ag, distorted δ-Pu (not its usual form, antiferromagnetic in r²SCAN+rVV10, unlike the real metal) and Cl₂ molecules.", "Our list of phases has no other structure of this formula, so none was compared.", "A partly filled 5f shell has several states in r²SCAN, and a calculation can end in one that is up to 0.1 eV per atom above the lowest, with another gap and another ranking of the magnetic orders.", "The moments on plutonium are the spins alone, without the orbital moment, which opposes the spin and is usually as large or larger. The real moments on plutonium, and their order, may be quite different, or they may vanish.", "Plutonium has no stable isotope, so this crystal is radioactive.", "Its gap is called direct or indirect in the zone of the magnetic cell, which is twice as large as the crystal's primitive cell and folds its bands. r²SCAN puts the filled 5f levels of plutonium too high and the empty ones too low, so the real gap may be much wider than r²SCAN's, as it was by 1.5 to 2 eV in our tests of three dioxides.", "r²SCAN+rVV10 can choose the wrong magnetic order, or give one to a crystal that really has none."], "caution": "Some of these results are doubtful; see the notes after them.", "structure": {"cell": {"a": 6.869, "c": 13.228}, "sites": [["K", "2b", 0, 0, 0], ["Ag", "2c", "1/3", "2/3", 0.25], ["Pu", "2d", "2/3", "1/3", 0.25], ["Cl", "12i", 0.0132, 0.3682, 0.6355]], "relaxed_in": "r²SCAN+rVV10", "before_relaxation": {"source": "a calculated one from the Alexandria database", "space_group": "P-31c", "cell": {"a": 6.94, "c": 14.007}, "sites": [["K", "2b", 0, 0, 0], ["Ag", "2c", "1/3", "2/3", 0.25], ["Pu", "2d", "2/3", "1/3", 0.25], ["Cl", "12i", 0.0194, 0.3697, 0.6409]]}}, "values": {"formation_energy_eV_per_atom": -1.854, "energy_above_hull_meV_per_atom": 25, "cohesive_energy_eV_per_atom": 3.59, "band_gap_eV": 0.69, "gap_is_direct": true, "least_direct_gap_eV": 0.69, "density_g_per_cm3": 3.71, "volume_Å3_per_atom": 30.03, "magnetic_order": "antiferromagnetic", "kind_of_order_is_decided_in_this_method": false, "net_moment_μB_per_formula_unit": 0.0, "formation_energy_with_spin_orbit_eV_per_atom": -1.867, "band_gap_with_spin_orbit_eV": 0.82, "dimensions_of_bonding": 3, "is_polar": false, "nearest_neighbours_Å": {"Pu–Cl": 2.61, "Ag–Cl": 2.73, "K–Cl": 3.06}, "neighbours": {"K": "6 Cl at 3.06 Å [KCl₆ octahedron]", "Ag": "6 Cl at 2.73 Å [AgCl₆ octahedron, angles 82 to 94°]", "Pu": "6 Cl at 2.61 Å [PuCl₆ octahedron, angles 86 to 94°]", "Cl": "1 Pu at 2.61 Å, 1 Ag at 2.73 Å and 1 K at 3.06 Å"}, "shortest_distances_of_other_pairs_Å": {"Ag–Pu": 3.97}, "lowest_mixture_of_other_formulas": [{"formula": "K2PuCl6", "space_group": "P2_1/c", "share_of_atoms": 0.5, "formation_energy_eV_per_atom": -2.264, "structure_is_from": "Alexandria"}, {"formula": "PuCl4", "space_group": "C2/c", "share_of_atoms": 0.278, "formation_energy_eV_per_atom": -2.151, "structure_is_by_analogy": true}, {"formula": "AgCl", "space_group": "Fm-3m", "share_of_atoms": 0.222, "formation_energy_eV_per_atom": -0.673, "structure_is_from": "the Materials Project"}], "energy_above_that_mixture_meV_per_atom": 25}, "notes_on_the_results": {"notes": ["Through its 6 Cl, Ag shares edges with 3 Pu. Through its 6 Cl, Pu shares edges with 3 Ag. That count leaves out K.", "In its magnetic order, a distortion strains the crystal by up to 1.1% and shifts atoms by up to 0.04 Å, which is averaged out in the structure that is given.", "Its band edges weren't searched for again with spin–orbit coupling, so its gap with that may be too wide.", "Its orders lie further apart than couplings of spins could put them, mostly by their fillings of the 5f orbitals, so the order is in doubt."]}, "run_times": {"relaxation_and_ground_state": ["The learned potential PET-OMat, first guess at the structure, which DFT may not use (18 atoms): 12 s on 4 vCPUs (AMD EPYC).", "r²SCAN+rVV10 single point (18 atoms, 32 k-points, spin-polarised): 2.8 min on 4 vCPUs (Intel Xeon).", "r²SCAN+rVV10 single point, 11 runs (spin-polarised): from 31 s (18 atoms, 48 k-points, light settings) to 6.1 min (36 atoms, 48 k-points, light settings) on 16 vCPUs (Intel Xeon), summing to 23 min.", "r²SCAN+rVV10 relaxation, 2 runs (spin-polarised): 5.3 min (18 atoms, 48 k-points, 8 steps) and 9.1 min (36 atoms, 20 k-points, 7 steps) on 16 vCPUs (Intel Xeon).", "r²SCAN+rVV10 single point with band energies, 3 runs (36 atoms, spin-polarised): from 75 s (12 k-points, bands at 13 k-points) to 5.5 min (45 k-points, bands at 55 k-points) on 16 vCPUs, summing to 9.1 min.", "r²SCAN+rVV10+SOC single point with band energies (36 atoms, 12 k-points, bands at 13 k-points): 38 min on 16 vCPUs (Intel Xeon).", "Together these used 23 vCPU-hours."]}}